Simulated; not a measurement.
{"formula": "SrB6", "space_group": "Pm-3m", "property": "optical response and colour of a metal", "method": {"name": "r²SCAN", "program": "dft", "known_error": "In our tests on 21 metals, its reflectance near 633 nm missed the measured one by 4 percentage points in the median, but by 19 to 28 in copper, TiN and AuAl₂, and in an earlier test by 38 in VN."}, "notes": ["The spectrum is that of independent particles, without local fields or spin–orbit coupling. The free electrons' damping isn't calculated, but taken as 0.1 eV. The transitions between bands are smeared by 0.1 eV, and their lifetimes, which would smooth peaks and dips, are left out.", "A reflectance is a flat surface's at normal incidence, and the colour is that of its mirror reflection in daylight. They and ε are means over polarisations. The film is free-standing and has that mean ε, and the sunlight is AM1.5G. The sphere is far smaller than the wavelength, and a value for a range is a mean over photon energy."], "caution": "Some of these results are doubtful; see the notes after them.", "values": {"unscreened_plasma_energy_of_free_electrons_eV": null, "lowest_plasmon_eV": null, "interband_onset_eV": 2.28, "reflectance_percent": {"450 nm": 33, "550 nm": 32, "633 nm": 28, "650 nm": 28}, "permittivity_at_633_nm": {"ε1": 11, "ε2": 0.17}, "interband_ε2": {"0.5 eV": 0.0, "0.75 eV": 0.0, "1 eV": 0.01, "1.25 eV": 0.02, "1.5 eV": 0.03, "2 eV": 0.2, "3 eV": 6.2, "5 eV": 7.4}, "colour_CIELAB": {"L*": 63, "a*": -4, "b*": -3, "C*": 5}, "sunlight_absorbed_by_an_opaque_piece_percent": 72, "daylight_through_a_10_nm_film_percent": 66, "absorption_of_a_small_sphere_in_water_um2_per_um3": {"400 to 700 nm": 3.5, "700 to 1350 nm": 0.03}, "mean_interband_ε2_from_800_to_2500_nm": 0.01}, "structure": {"cell": {"a": 4.189}, "sites": [["Sr", "1a", 0, 0, 0], ["B", "6f", 0.2035, 0.5, 0.5]], "relaxed_in": "r²SCAN", "starting_structure": "a measured one from the Crystallography Open Database"}, "measured": ["The measured band gap is 1.15 ± 0.1 eV, at 20 to 30 K, by angle-resolved photoemission, on a single crystal, taken here to be of the form with space group Pm-3m (Denlinger et al., arXiv:cond-mat/0107429, 2001).", "A measured gap includes the effects of vibrations and of spin–orbit coupling, which usually narrow it, and an optical one is lower again by the exciton's binding. Where the gap is indirect, a value that isn't said to be direct or indirect may be the lowest direct gap."], "ground_state": {"method": "r²SCAN", "program": "dft", "energy_above_hull_meV_per_atom": 0, "magnetic_order": "none"}, "notes_on_the_results": {"notes": ["A gap has been measured in this crystal, though the bands that are used here have none. So it may really be no metal, and the results hold only for the calculated state.", "In this method it is a semimetal, whose few free carriers depend on how the Fermi level is smeared. Their plasma energy comes out about 0.2 eV, which is too rough to count as a value, and the plasmon gets none either.", "Up to 8 eV, the mean ε₂ of the transitions between bands has a local peak of 12 at 4.2 eV. It first reaches 1 at 2.28 eV.", "The absorption of a small sphere of it in water has no strong, clear peak between 0.5 and 5 eV, but rises to 35 μm² per μm³ by 5 eV. The sphere's plasmon needs ε₁ near −3.5 and a small ε₂.", "The remaining notes are on the crystal's structure and ground state.", "The ground state's bands, in r²SCAN, touch or overlap only slightly, and that functional can close a real gap."]}, "run_times": {"this_property": ["r²SCAN single point with independent-particle optics (7 atoms, 500 k-points, 31 empty bands): 31 s on 4 vCPUs (AMD EPYC)."]}}